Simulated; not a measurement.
{"property": "XPS core-level shifts at a defect", "host": "β-Ga₂O₃", "formula": "Ga2O3", "space_group": "C2/m", "defect": "Sn on a site of Ga next to a vacancy of O", "symbol": "Sn_Ga–v_O(+1)", "charge": 1, "series": ["Core-level shifts of Sn in β-Ga₂O₃", "Core-level shifts of the host's atoms around a guest on a site of Ga next to a vacancy of O in β-Ga₂O₃"], "method": "Every value is calculated by DFT, and not measured, in the plane-wave PAW program VASP 6.6.1. The cell has 170 sites, on a lattice from r²SCAN in our DFT code, with one mean-value k-point, a cutoff of 410 eV, a finer grid for the density than usual and the PAW files Ga_d_GW, O and Sn_d. The start is the lowest state of this charge in an earlier search of many sites, shapes and spins, in r²SCAN and HSE06. Its relaxation is in the meta-GGA r²SCAN, as a closed shell. That state's bonds, charges and core levels are used to choose at most three atoms, within 5.5 Å of the defect. On that structure, r²SCAN, the screened hybrid HSE06 and the GGA PBEsol give each one's binding energy as the difference of two total energies (ΔSCF), without and with a whole core hole. Its electron leaves the cell, the valence electrons relax, and the atoms and the other core electrons are held. The hole has no spin, and there is no spin–orbit coupling. Such an energy holds a constant of the PAW file, so only its shift is given, from a reference in the same supercell. Our own code aligns each cell with the perfect one by its far atoms' core levels, and takes out the potential of a charged defect's images, as Kumagai and Oba's point charges (Phys. Rev. B 89, 195205) in the crystal's calculated static permittivity. Bader charges are from critic2, with the smooth valence density summed in the whole density's basins, so they can differ from all-electron ones. The warm-ups start from neutral atoms' density, which in a charged cell draws a harmless warning from VASP's mixer (BRMIX).", "definitions": "A positive shift is to a higher binding energy. It's that between two peaks of one sample, with one Fermi level, in the limit of few defects. A defect that moves the Fermi level also moves all the peaks together, which isn't counted. A charged defect's own potential is counted, with no screening by free carriers or by a nearby defect of the other sign. The initial-state part is from the Kohn–Sham core level in the ground state, and the screening part is the rest, which is negative where the electrons screen the hole better than at the reference. The final state is the one that an SCF with a closed shell reached, and there are no satellites, widths or intensities. Few atoms lie beside a dilute defect, so a shift doesn't show that its peak could be seen. A small v is a vacancy.", "lab_check": "This method missed its lab check, whose mark was a mean miss of 25%. On 36 shifts of a host's atom with one or two known bonds changed, r²SCAN's mean miss was 0.63 eV, or 56% of the measured shifts' mean size (59% in HSE06 and 52% in PBEsol). Of the 34 that were measured at 0.3 eV or more, it gave 33 the right sign and 1 almost no shift, but it gave the smaller shift of Si–H in silicon the wrong sign. All are lines of O, C, Si, Ge or As, so no metal's line was checked, and none was measured at a lone defect in a bulk crystal. They are of the same bond at a surface, at an interface or in a film, where its strain, screening and charge differ. Our shift was too large in 13 of the 14 where our defect was charged (mostly O–H), and too small in 15 of the 22 where it was neutral. On 6 shifts between two forms of a guest, mostly in heavily doped or implanted samples, r²SCAN's mean miss was 2.55 eV (89%), with every sign right. Most of that miss is from two shifts in SiO₂ between forms of opposite charge, which it made about 2.5 times too large.", "known_error": "In our tests in r²SCAN, a cell about twice as large moved 35 shifts at 16 charged defects by a mean 0.02 eV (1.5% of their mean size) and at most 0.08, and 12 shifts at 6 neutral ones by a mean 0.04 eV (6%) and at most 0.15, at a deep defect in silicon. A cutoff of 600 eV with harder PAW files for the light elements moved 20 shifts by a mean 0.01 eV (0.7%). Like atoms' core levels in the perfect cells differ by up to 0.04 eV, and mostly by under 0.01, so a shift of under 0.1 eV means little. Searching 61 defects again, with three times the random moves, found a lower state at 7 of their 183 stable charges (4%).", "lines": [{"line": "Sn 3d", "atom": "Sn1", "which": "the defect's own Sn", "neighbours_in_r²SCAN": "3 O at 2.05 to 2.08 Å", "Bader_charge_in_r²SCAN_e": 1.42, "against": "the line of Sn_Ga(+1) in the same crystal", "shift_eV": {"r²SCAN": -0.67, "HSE06": -0.69, "PBEsol": -0.63}, "agreement_between_methods": "The three methods agree on the sign. They span 0.06 eV, or 9% of their mean size.", "parts_in_r²SCAN_eV": {"initial_state": -0.29, "screening": -0.38}, "alignment_and_images_included_in_r²SCAN_eV": -0.05, "reference_sites_in_r²SCAN": [{"neighbours": "6 O at 2.02 to 2.10 Å", "Bader_charge_e": 2.56}]}, {"line": "O 1s", "atom": "O3", "which": "the O whose bonds the defect changes most, or one of several such, which is on or near a site of its own, 2.0 Å from the nearest part of the defect", "neighbours_in_r²SCAN": "2 Ga at 1.84 to 1.94 Å and 1 Sn at 2.05 Å", "Bader_charge_in_r²SCAN_e": -1.29, "against": "the line of O on the same kind of site in the perfect crystal", "shift_eV": {"r²SCAN": -0.06, "HSE06": -0.08, "PBEsol": -0.07}, "shift_from_the_mean_line_of_all_its_sites_eV": {"r²SCAN": 0.06, "HSE06": 0.05, "PBEsol": 0.04}, "agreement_between_methods": "The three methods agree that it's within 0.1 eV of zero. They span 0.02 eV.", "parts_in_r²SCAN_eV": {"initial_state": 0.2, "screening": -0.26}, "alignment_and_images_included_in_r²SCAN_eV": 0.33, "reference_sites_in_r²SCAN": [{"share": 0.33, "neighbours": "4 Ga at 1.87 to 2.08 Å", "Bader_charge_e": -1.31, "shift_from_the_mean_eV": 0.1}, {"is_this_atom's": true, "share": 0.33, "neighbours": "3 Ga at 1.84 to 1.94 Å", "Bader_charge_e": -1.3, "shift_from_the_mean_eV": 0.12}, {"share": 0.33, "neighbours": "3 Ga at 1.84 to 1.94 Å", "Bader_charge_e": -1.3, "shift_from_the_mean_eV": -0.22}]}, {"line": "Ga 2p", "atom": "Ga5", "which": "the Ga whose bonds the defect changes most, or one of several such, which is on or near a site of its own, 2.1 Å from the nearest part of the defect", "neighbours_in_r²SCAN": "5 O at 1.91 to 2.03 Å", "Bader_charge_in_r²SCAN_e": 1.9, "against": "the line of Ga on the same kind of site in the perfect crystal", "shift_eV": {"r²SCAN": 0.65, "HSE06": 0.69, "PBEsol": 0.65}, "shift_from_the_mean_line_of_all_its_sites_eV": {"r²SCAN": 0.61, "HSE06": 0.65, "PBEsol": 0.58}, "agreement_between_methods": "The three methods agree on the sign. They span 0.04 eV, or 6% of their mean size.", "parts_in_r²SCAN_eV": {"initial_state": 0.89, "screening": -0.24}, "alignment_and_images_included_in_r²SCAN_eV": 0.33, "reference_sites_in_r²SCAN": [{"share": 0.5, "neighbours": "4 O at 1.84 to 1.87 Å", "Bader_charge_e": 1.91, "shift_from_the_mean_eV": 0.04}, {"is_this_atom's": true, "share": 0.5, "neighbours": "6 O at 1.94 to 2.08 Å", "Bader_charge_e": 2.0, "shift_from_the_mean_eV": -0.04}]}], "structure_in_r²SCAN": {"shape": "One Sn lies 0.46 Å from a 4-fold site of Ga, with 3 O at 2.05 to 2.08 Å. A 3-fold site of O is empty, 1.39 Å from the Sn. The empty site of O is of kind 3 of 3, which has 3 Ga at 1.84 to 1.94 Å in the perfect crystal. The site of Ga that holds Sn is of kind 1 of 2, which has 4 O at 1.84 to 1.87 Å in the perfect crystal.", "largest_force_eV_per_Å": 0.02, "triplet_above_the_closed_shell_at_this_structure_and_k_point_eV": 3.29, "nearest_and_most_shifted_atoms": {"columns": "atom, x, y and z (Å from the defect's middle), Bader charge (e), and initial-state shift (eV; Ga 2p, O 1s and Sn 3d) from its own site in the perfect crystal, or for one of the defect's own atoms from its reference", "rows": ["Sn1 0.137 0.002 0.681 +1.42 -0.29", "O2 1.305 -1.522 1.391 -1.29 +0.19", "O3 1.305 1.521 1.402 -1.29 +0.20", "O4 -1.019 0.003 2.407 -1.30 +0.15", "Ga5 0.265 1.649 -1.976 +1.90 +0.89", "Ga6 0.264 -1.651 -1.984 +1.90 +0.89", "O7 0.407 -0.001 -3.154 -1.30 +0.79", "O8 -1.633 -1.487 -2.475 -1.30 +0.50", "O9 -1.633 1.485 -2.474 -1.30 +0.52", "O10 2.099 -1.510 -1.480 -1.30 +0.59", "O11 2.100 1.509 -1.476 -1.29 +0.59", "O12 -2.503 1.498 0.557 -1.31 +0.39", "O13 -2.503 -1.497 0.558 -1.31 +0.39", "O14 -0.117 -3.049 -0.701 -1.29 +0.43", "O15 -0.116 3.047 -0.694 -1.29 +0.43", "Ga16 0.342 3.062 1.100 +1.90 +0.30", "O17 0.388 3.067 -3.288 -1.31 +0.51", "O18 0.391 -3.073 -3.293 -1.31 +0.51"]}, "references": {"Sn_Ga(+1)": "One Sn lies on a 6-fold site of Ga, with 6 O at 2.02 to 2.10 Å. The site of Ga that holds Sn is of kind 2 of 2, which has 6 O at 1.94 to 2.07 Å in the perfect crystal."}, "primitive_cell_Å": ["0.0000 3.0398 0.0000", "-1.3888 0.0000 5.6410", "6.1283 -1.5199 0.0022"], "supercell_matrix": [[-2, -2, -1], [-4, 1, 0], [1, -1, -2]], "nearest_image_Å": 12.6}, "run_times": ["r²SCAN relaxation in VASP, with core levels and a triplet's single point, 2 runs (169 to 170 atoms): 1,281 to 1,381 s each on 16 vCPUs (AMD EPYC).", "r²SCAN relaxation of the perfect cell in VASP, with core levels (170 atoms): 1,010 s on 16 vCPUs (AMD EPYC).", "r²SCAN single point in VASP, and its Bader charges in critic2, 3 runs (169 to 170 atoms): 614 to 787 s each on 16 vCPUs (AMD EPYC).", "r²SCAN single points without a core hole and with each, in VASP, from a semilocal warm-up, 4 runs (169 to 170 atoms): 1,402 to 2,806 s each on 16 vCPUs (AMD EPYC, Intel Xeon).", "HSE06 single point without a core hole, in VASP, from a semilocal warm-up, 3 runs (169 to 170 atoms): 2,408 to 3,447 s each on 16 vCPUs (AMD EPYC).", "HSE06 single point with a core hole, in VASP, from a semilocal warm-up, 9 runs (169 to 170 atoms): 2,048 to 4,045 s each on 16 vCPUs (AMD EPYC, Intel Xeon).", "PBEsol single points without a core hole and with each, in VASP, from a semilocal warm-up, 4 runs (169 to 170 atoms): 679 to 895 s each on 16 vCPUs (AMD EPYC).", "PBEsol single point without a core hole, in VASP, from a semilocal warm-up (170 atoms): 371 s on 16 vCPUs (AMD EPYC)."]}